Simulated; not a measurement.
{"what": "The passage of one Cr atom through monolayer 1H-WS₂ with a vacancy of one W and three of its S neighbours (cut from the upper face).", "series": ["Metals through monolayer 1H-WS₂ with a vacancy of one W and three of its S neighbours (cut from the upper face) (the metal changes)", "Cr through openings in monolayer 1H-WS₂ (the opening changes)"], "method": "Plane-wave PAW DFT in our DFT code, with a smooth cutoff about 480 eV, Gaussian smearing of 0.01 eV, a dipole correction and a search for lower electronic states at each minimum and top. Structures, and every value that names no other method, are from r²SCAN+rVV10 on Γ alone, at its own lattice constant. The values of HSE06+rVV10, rev-vdW-DF2, RPBE are single points at those structures, and not their own minima or saddles. HSE06's rVV10 has our DFT code's own fitted damping. RPBE has no dispersion. Each value under energies includes the change that r²SCAN+rVV10 gave on a Γ-centred 3×3 k-mesh. The periodic cell is neutral, with one guest, and the sheet free-standing, with no substrate, metal film or field. Energies are static, with no zero-point or thermal terms, and with collinear spin and no spin–orbit coupling.", "search": "The learned potential PET-MAD-S 1.6 proposed the structures: it dropped the atom on up to ten spots of each face (or of one, where they're alike) and put it at 16 random places in the sheet, all within 2.4 Å of the defect's middle. The minima and tops given here were then relaxed in r²SCAN+rVV10, with every atom free and the cell fixed, the tops by a climbing elastic band. The atom was also dropped into the widest channel in r²SCAN+rVV10 itself. The path is the lowest over all those hops, which may be joined through copies by symmetry. Hops that looked far lower than the highest weren't climbed. No path was tried on which the atom stays behind in place of one of the sheet's, so a lower route may exist.", "lab_check": "The barriers are unchecked, as we found no measured one for a metal's passage through a known opening. Against related measurements, mostly on supported sheets or bulk crystals, r²SCAN+rVV10 missed two of our marks. Taking a top under the free atom's energy plus 0.3 eV as passable, it gave 4 of 5 reported outcomes (3 of them inferred with DFT's help), but not the only one that was blocked, Au at bilayer silica. For K on graphene it gave a binding 46% (0.46 eV) stronger, and a height just over 7% lower, than those on graphite, against marks of 25% and 7%. It met our marks on 6 bond lengths in graphene's holes (1.2% off on average; 4 are EXAFS fits of N-doped carbon powders) and on adatoms' sites and magnetism (5 of 6 right, but not Co's site).", "known_errors": "The search can miss a lower path or minimum. A second one, with other random starts and twice the effort, moved 5 of 58 random cases' barriers by over 0.1 eV: one down by 0.4 eV (53%), and four up by 8 to 14%. Another learned potential led DFT to a barrier over 0.1 eV lower in 2 of 27 (by 4 to 5%), and to such a deeper minimum in 1 of 28 (by 7% of its binding). Cells about twice as large moved 10 barriers by 0.05 eV on average (1.5% of their mean, but 45% of the smallest), and their binding energies by up to 7%, though the cases that depend most on the k-mesh weren't among them. In 4 cases VASP, on the same structures, differed by up to 0.02 eV in the barrier (at most 8%) and up to 0.13 eV in the binding energy (29% of that one).", "definitions": "A minimum counts if the guest has pulled none of the sheet's atoms from its place and lies within 3.2 Å of the defect's axis, or else only where no other was found. A landing is the lowest such one that an atom dropped from that side relaxed into, which can lie within the sheet, or at which the proposed paths stopped at over 2.1 Å from the middle on that side, if the way from there has the same top. A barrier is the path's top over that landing, so it leaves out the energy to get away again afterwards. The binding energy is the free atom's and the empty sheet's, less that of the deepest minimum that counts, which needn't lie on the path. A height is over the sheet's middle plane, as that lies about the atom. The solid metal is antiferromagnetic bcc Cr.", "empty_sheet": {"cell": "W26S51", "unstrained_lattice_constant_A": 3.17, "faces_are_alike": false, "widest_straight_channel_radius_to_the_nuclei_A": 1.7, "cell_moment_muB": {"r²SCAN+rVV10": 0.0, "HSE06+rVV10": 0.0, "rev-vdW-DF2": 0.0, "RPBE": 0.0}, "highest_filled_and_lowest_empty_level_from_the_upper_vacuum_eV": {"r²SCAN+rVV10": [-5.67, -4.69], "HSE06+rVV10": [-5.92, -4.55]}, "about": "This is the lowest form that was found from starts near the plain cut. One whose atoms have hopped to other sites could be lower.", "largest_move_as_the_opening_relaxed_A": 2.45, "rebuilt": "Its lowest form that was found, which is used here, has moved one S from a height of -1.6 to 0.8 Å."}, "free_atom_moment_muB": {"r²SCAN+rVV10": 6.0, "HSE06+rVV10": 6.0, "rev-vdW-DF2": 6.0, "RPBE": 6.0}, "outcome": "In r²SCAN+rVV10 the opening holds the atom 3.6 eV more tightly than the perfect sheet does, so getting away costs more than passing.", "energies": {"barrier_from_above_eV": {"r²SCAN+rVV10": 0.18, "HSE06+rVV10": 0.13, "rev-vdW-DF2": 0.24, "RPBE": 0.23}, "barrier_from_below_eV": {"r²SCAN+rVV10": 0.06, "HSE06+rVV10": 0.06, "rev-vdW-DF2": 0.01, "RPBE": 0.04}, "binding_energy_eV": {"r²SCAN+rVV10": 4.61, "HSE06+rVV10": 4.12, "rev-vdW-DF2": 5.09, "RPBE": 4.46}, "top_over_the_free_atom_eV": {"r²SCAN+rVV10": -4.43, "HSE06+rVV10": -3.99, "rev-vdW-DF2": -4.85, "RPBE": -4.23}, "deepest_minimum_over_the_solid_metal_eV": {"r²SCAN+rVV10": -0.87}, "top_over_the_solid_metal_eV": {"r²SCAN+rVV10": -0.69}, "deepest_minimum_over_an_adatom_on_the_perfect_sheet_eV": {"r²SCAN+rVV10": -3.57, "HSE06+rVV10": -3.29, "rev-vdW-DF2": -4.01, "RPBE": -3.91}, "top_over_an_adatom_on_the_perfect_sheet_eV": {"r²SCAN+rVV10": -3.39, "HSE06+rVV10": -3.16, "rev-vdW-DF2": -3.77, "RPBE": -3.69}}, "agreement": {"barrier_from_above": "The 4 functionals span 0.11 eV (61% of r²SCAN+rVV10's value), and agree on the sign.", "binding_energy": "The 4 functionals span 0.97 eV (21% of r²SCAN+rVV10's value), and agree on the sign.", "top_over_the_free_atom": "The 4 functionals span 0.86 eV (19% of r²SCAN+rVV10's value), and agree on the sign."}, "landing_from_above": {"height_A": -0.09, "nearest_neighbours_A": {"S": [2.27, 2.27, 2.29], "W": [2.86, 2.86, 3.13, 3.13]}, "guest_hirshfeld_moment_muB": 2.65, "guest_bader_charge_e": 0.96, "largest_move_of_a_sheet_atom_A": 0.5, "cell_moment_muB": {"r²SCAN+rVV10": 2.0, "HSE06+rVV10": 2.0, "rev-vdW-DF2": 0.0, "RPBE": 0.0}, "highest_filled_and_lowest_empty_level_from_the_upper_vacuum_eV": {"r²SCAN+rVV10": [-5.73, -5.29], "HSE06+rVV10": [-5.91, -5.28]}}, "landing_from_below": {"height_A": -0.34, "nearest_neighbours_A": {"S": [2.27, 2.28, 2.29], "W": [2.88, 3.01, 3.03, 3.19]}, "guest_hirshfeld_moment_muB": 2.75, "guest_bader_charge_e": 0.96, "largest_move_of_a_sheet_atom_A": 0.71, "cell_moment_muB": {"r²SCAN+rVV10": 2.0, "HSE06+rVV10": 2.0, "rev-vdW-DF2": 0.0, "RPBE": 2.0}, "highest_filled_and_lowest_empty_level_from_the_upper_vacuum_eV": {"r²SCAN+rVV10": [-5.71, -5.27], "HSE06+rVV10": [-5.91, -5.19]}}, "top_of_the_path": {"height_A": -0.18, "nearest_neighbours_A": {"S": [2.26, 2.31, 2.31], "W": [2.91, 2.94, 3.02, 3.2]}, "guest_hirshfeld_moment_muB": 2.86, "guest_bader_charge_e": 0.96, "largest_move_of_a_sheet_atom_A": 0.67, "cell_moment_muB": {"r²SCAN+rVV10": 2.0, "HSE06+rVV10": 2.0, "rev-vdW-DF2": 0.0, "RPBE": 2.0}, "highest_filled_and_lowest_empty_level_from_the_upper_vacuum_eV": {"r²SCAN+rVV10": [-5.66, -5.35], "HSE06+rVV10": [-5.93, -5.17]}, "energy_of_bending_the_sheet_alone_eV": 1.46}, "path": {"about": "From above to below, in r²SCAN+rVV10, without the finer mesh. Energies count from the landing from above, and the images' include the smearing's entropy.", "steps": [{"minimum_eV": 0.0, "height_A": -0.09, "nearest_neighbours_A": {"S": [2.27, 2.27, 2.29], "W": [2.86, 2.86, 3.13, 3.13]}}, {"hop": "climbed", "top_eV": 0.18, "images_height_A": [-0.09, -0.11, -0.18, -0.26, -0.34], "images_eV": [0.0, 0.06, 0.18, 0.15, 0.13], "images_cell_moment_muB": [2.0, 2.0, 2.0, 2.0, 2.0]}, {"minimum_eV": 0.13, "height_A": -0.34, "nearest_neighbours_A": {"S": [2.27, 2.28, 2.29], "W": [2.88, 3.01, 3.03, 3.19]}}], "crosses_this_far_from_the_axis_A": 0.3}, "structures": {"about": "Cartesian positions in Å, from r²SCAN+rVV10, of the guest and of 24 of the sheet's atoms about its way.", "cell": [[14.265, 8.236, 0.0], [-14.265, 8.236, 0.0], [0.0, 0.0, 17.0]], "empty": ["W 3.17 0.02 -0.01", "S 4.71 -0.87 1.56", "S 4.72 -0.92 -1.58", "S -2.96 1.71 1.44", "S -3.17 1.83 -1.69", "S 1.16 -0.67 0.84", "W -1.57 2.78 -0.19", "S 0.06 1.61 -1.25", "S -1.55 4.51 1.47", "W 1.62 2.80 -0.10", "S 3.09 1.85 1.53", "S 3.17 1.78 -1.62", "W -1.62 -2.80 -0.10", "S -0.05 -3.60 1.53", "S 0.05 -3.64 -1.62", "W 1.57 -2.75 -0.01", "S 3.10 -3.64 1.56", "S 3.16 -3.63 -1.58", "S -3.17 -3.63 1.51", "S -3.15 -3.70 -1.64", "S -4.68 -0.91 1.47", "S -4.79 -0.91 -1.67", "W -3.19 -0.04 -0.19", "S -1.36 -0.86 -1.25"], "landing_from_above": ["Cr -0.25 0.14 -0.11", "W 3.14 -0.01 0.03", "S 4.71 -0.87 1.59", "S 4.69 -0.93 -1.55", "S -2.98 1.72 1.45", "S -3.17 1.83 -1.68", "S 1.31 -0.76 1.31", "W -1.52 2.71 -0.16", "S 0.04 1.75 -1.68", "S -1.53 4.48 1.47", "W 1.52 2.72 -0.10", "S 3.07 1.84 1.52", "S 3.13 1.75 -1.59", "W -1.60 -2.68 -0.10", "S -0.06 -3.58 1.52", "S 0.05 -3.59 -1.59", "W 1.58 -2.71 0.03", "S 3.11 -3.64 1.59", "S 3.15 -3.60 -1.55", "S -3.14 -3.58 1.49", "S -3.14 -3.66 -1.64", "S -4.64 -0.91 1.47", "S -4.76 -0.90 -1.66", "W -3.10 -0.04 -0.16", "S -1.49 -0.91 -1.68"], "landing_from_below": ["Cr 0.09 -0.19 -0.29", "W 3.08 -0.03 0.02", "S 4.69 -0.87 1.57", "S 4.67 -0.93 -1.55", "S -2.99 1.73 1.45", "S -3.17 1.82 -1.67", "S 1.37 -0.79 1.51", "W -1.54 2.73 -0.15", "S 0.05 1.70 -1.56", "S -1.54 4.49 1.48", "W 1.56 2.75 -0.11", "S 3.07 1.84 1.52", "S 3.15 1.76 -1.59", "W -1.59 -2.71 -0.12", "S -0.05 -3.58 1.51", "S 0.05 -3.61 -1.60", "W 1.56 -2.65 0.02", "S 3.10 -3.63 1.58", "S 3.13 -3.58 -1.54", "S -3.13 -3.60 1.48", "S -3.14 -3.68 -1.65", "S -4.64 -0.91 1.46", "S -4.74 -0.90 -1.66", "W -3.10 -0.03 -0.16", "S -1.51 -0.94 -1.71"], "top_of_the_path": ["Cr -0.16 -0.18 -0.16", "W 3.11 -0.04 0.03", "S 4.71 -0.88 1.58", "S 4.68 -0.94 -1.55", "S -2.98 1.71 1.44", "S -3.16 1.82 -1.68", "S 1.36 -0.76 1.47", "W -1.53 2.72 -0.16", "S 0.07 1.68 -1.53", "S -1.53 4.49 1.48", "W 1.56 2.77 -0.10", "S 3.06 1.85 1.53", "S 3.14 1.73 -1.58", "W -1.61 -2.70 -0.14", "S -0.06 -3.57 1.50", "S 0.05 -3.60 -1.60", "W 1.57 -2.64 0.02", "S 3.10 -3.62 1.58", "S 3.14 -3.57 -1.54", "S -3.14 -3.59 1.47", "S -3.16 -3.69 -1.66", "S -4.64 -0.92 1.45", "S -4.76 -0.91 -1.67", "W -3.10 -0.05 -0.18", "S -1.56 -0.96 -1.76"]}, "run_times": ["relaxation with r²SCAN+rVV10 in our DFT code (3 atoms): 5 s on 8 vCPUs (AMD EPYC).", "starting structures, relaxed by the learned potential PET-MAD-S 1.6 (77 atoms): 60 s on 4 vCPUs (AMD EPYC).", "r²SCAN+rVV10 relaxations in our DFT code, with searches for lower electronic states, 31 runs (77 to 78 atoms): 67 to 1,513 s each on 16 vCPUs (AMD EPYC, Intel Xeon).", "a search for resting places and paths, by the learned potential PET-MAD-S 1.6 (78 atoms): 321 s on 8 vCPUs (AMD EPYC).", "r²SCAN+rVV10 climbing elastic band in our DFT code, with a search for lower electronic states at its top (78 atoms): 1,258 s on 16 vCPUs (Intel Xeon).", "single points in our DFT code, with searches for lower electronic states, by r²SCAN+rVV10, rev-vdW-DF2, RPBE, 5 runs (1 to 78 atoms): 35 to 1,939 s each on 16 vCPUs (AMD EPYC, Intel Xeon).", "HSE06+rVV10 single point in our DFT code, started from r²SCAN+rVV10's, with searches for lower electronic states, 3 runs (78 atoms): 33 to 45 s each on one H100.", "single points in our DFT code, with searches for lower electronic states, by r²SCAN+rVV10 (77 atoms): 1,182 s on 16 vCPUs (Intel Xeon).", "HSE06+rVV10 single point in our DFT code, started from r²SCAN+rVV10's, with searches for lower electronic states, 2 runs (1 to 77 atoms): 17 to 32 s each on one H200.", "r²SCAN+rVV10 relaxation of the solid metal in our DFT code (2 atoms): 10 s on 8 vCPUs (AMD EPYC)."]}